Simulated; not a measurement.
{"formula": "BaSrSi4O4N4", "space_group": "P1", "property": "Pockels effect", "method": {"name": "r²SCAN perturbation theory for χ⁽²⁾, the Raman tensors, the Born charges and the vibrations at Γ, in a clamped cell at 0 K and at low optical frequency", "program": "The DFT code, with our own scripts for combining those by Veithen, Gonze and Ghosez's formula", "known_error": "In our tests on ten bulk crystals with gaps over 1.5 eV in r²SCAN, a main entry was typically 16% from the measured one and 0.6 to 1.3 times it, but three or four times off against films of AlN and GaN, and other entries were rougher."}, "notes": ["r is in Voigt's notation, with x along a and y in the plane of a and b. Symmetry gives the entries that aren't listed, and all change sign in the inverted crystal.", "Each largest value is over all polarisations of the light and directions of the field. The field's sense, which isn't given, is the one that makes r positive, and its parts' signs follow that.", "A field E changes the refractive index n by −n³rE/2.", "The electrons' and the ions' parts are given for the six largest entries only.", "The remaining notes are on the crystal's structure and ground state.", "The gap in r²SCAN is typically 20 to 30% too narrow, by our tests."], "values": {"largest_r_pm_per_V": 0.98, "largest_n3r_pm_per_V": 6.01, "largest_n3r_over_the_permittivity_along_the_field_pm_per_V": 0.54, "of_the_largest_r": {"light_polarised": "at θ = 74° from z and φ = −43° from x", "field": "at θ = 71° from z and φ = 133° from x", "electrons_part_pm_per_V": 0.34, "ions_part_pm_per_V": 0.64, "clamped_permittivity_along_the_field": 11.2, "vibrations_that_give_most": [{"frequency_cm-1": 118, "part_pm_per_V": 0.22, "kinetic_energy": "42% on Ba, 20% on Sr, 16% on N, 12% on O and 11% on Si"}, {"frequency_cm-1": 86, "part_pm_per_V": 0.14, "kinetic_energy": "40% on Ba, 30% on Sr and 13% on Si"}]}, "of_the_largest_n3r_over_the_permittivity": {"light_polarised": "at θ = 71° from z and φ = −47° from x", "field": "at θ = 69° from z and φ = 148° from x", "refractive_index": 1.833, "r_pm_per_V": 0.96, "electrons_part_pm_per_V": 0.34, "ions_part_pm_per_V": 0.61, "clamped_permittivity_along_the_field": 10.8, "vibrations_that_give_most": [{"frequency_cm-1": 118, "part_pm_per_V": 0.26, "kinetic_energy": "42% on Ba, 20% on Sr, 16% on N, 12% on O and 11% on Si"}]}, "r_pm_per_V": {"r53": -0.68, "r62": 0.65, "r21": 0.42, "r31": -0.39, "r51": 0.38, "r13": 0.37, "r32": 0.36, "r12": -0.36, "r61": -0.33, "r23": -0.33, "r33": -0.31, "r43": 0.2, "r42": -0.18, "r22": 0.16, "r52": -0.14, "r11": 0.04, "r41": -0.03, "r63": 0.0}, "electrons_parts_pm_per_V": {"r53": -0.12, "r62": 0.12, "r21": 0.12, "r31": -0.12, "r51": 0.18, "r13": 0.19}, "ions_parts_pm_per_V": {"r53": -0.56, "r62": 0.52, "r21": 0.3, "r31": -0.27, "r51": 0.2, "r13": 0.17}, "refractive_indices_for_light_polarised": {"at θ = 74° from z and φ = 161° from x": 1.805, "at θ = 57° from z and φ = 60° from x": 1.846, "at θ = 38° from z and φ = −87° from x": 1.862}}, "structure": {"cell": {"a": 7.294, "b": 7.283, "c": 7.281, "alpha": 82.16, "beta": 80.98, "gamma": 81.03}, "sites": [["Ba", "1a", 0, 0, 0], ["Ba", "1a", 0.1111, 0.9918, 0.474], ["Sr", "1a", 0.1237, 0.47, 0.9653], ["Sr", "1a", 0.9845, 0.5264, 0.5078], ["Si", "1a", 0.4462, 0.6519, 0.2044], ["Si", "1a", 0.4553, 0.1535, 0.7071], ["Si", "1a", 0.4552, 0.5555, 0.606], ["Si", "1a", 0.4639, 0.0611, 0.1043], ["Si", "1a", 0.6446, 0.878, 0.4262], ["Si", "1a", 0.656, 0.3803, 0.9258], ["Si", "1a", 0.6578, 0.7761, 0.8298], ["Si", "1a", 0.661, 0.2815, 0.3327], ["O", "1a", 0.2266, 0.668, 0.1828], ["O", "1a", 0.2336, 0.1782, 0.6967], ["O", "1a", 0.2369, 0.6387, 0.6439], ["O", "1a", 0.2502, 0.1606, 0.1336], ["O", "1a", 0.8608, 0.8371, 0.3371], ["O", "1a", 0.8718, 0.3526, 0.8314], ["O", "1a", 0.8796, 0.3053, 0.3195], ["O", "1a", 0.8802, 0.7854, 0.7993], ["N", "1a", 0.493, 0.8643, 0.2671], ["N", "1a", 0.5046, 0.3628, 0.768], ["N", "1a", 0.5114, 0.4837, 0.384], ["N", "1a", 0.5216, 0.9839, 0.8848], ["N", "1a", 0.5946, 0.1, 0.4995], ["N", "1a", 0.5939, 0.5999, 1.0015], ["N", "1a", 0.601, 0.7184, 0.6216], ["N", "1a", 0.6201, 0.2155, 0.1205]], "relaxed_in": "r²SCAN", "starting_structure": "a calculated one from the Alexandria database"}, "ground_state": {"method": "r²SCAN", "program": "dft", "energy_above_hull_meV_per_atom": 2, "magnetic_order": "none"}, "notes_on_the_results": {"notes": ["The electrons' response keeps r²SCAN's own gap, which is about 4.9 eV on its k-mesh, though a mesh can miss the band edges. The cell is clamped, as above its acoustic resonances, so the part that a piezoelectric strain adds is left out.", "The product n³r is largest for about the same light and field as r."]}, "run_times": {"this_property": ["r²SCAN DFPT Raman tensors and χ⁽²⁾ with their ground state (28 atoms, 3×3×3 k-mesh, further k-points of its own for the field's response): 3.4 min on 16 vCPUs (Intel Xeon).", "r²SCAN DFPT Γ-point phonons, permittivity and Born charges with their ground state (28 atoms, 36 k-points, further k-points of its own for the field's response): 3.7 min on 16 vCPUs (Intel Xeon).", "Together these used 1.9 vCPU-hours."]}}